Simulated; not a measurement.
{"material": "amorphous Hf₀.₅Sc₀.₅O₁.₅N₀.₁₇ on GaN", "family": "amorphous insulators on GaN and silicon carbide", "design": {"channel": "GaN", "host": "Sc", "guest": "Hf", "share": 0.5, "nitrogen": 0.1}, "what": "one periodic stack of amorphous Hf₀.₅Sc₀.₅O₁.₅N₀.₁₇ and GaN(0001), with two interfaces", "formula": "Ga120Hf20Sc20H18N128O67", "method": "Quenched from the melt with the learned potential PET-MAD, and partly relaxed in r²SCAN with the channel's inner planes held. The barriers use this stack's line-up, HSE06 edges for the channel, and dielectric-dependent PBE0 edges for the vibrating glass. The channel is two mirrored halves, whose backs are capped with hydrogen and face each other across a gap.", "check_against_measurements": {"summary": "Barriers for holes were compared with 18 photoemission values from three groups, mostly of simple oxides on GaN. A change of insulator within one group's values was 0.63 eV off, against 1.03 eV for predicting no change, but among the metal oxides alone it was hardly better than predicting no change. Barriers for electrons failed the same check (1.6 eV off, no better than no change), and oxynitrides, the interface's own dipole and the other properties are unchecked.", "properties": {"barrier for holes": {"bar": "missed, with an error in a change of 0.63 eV, where 0.5 was allowed and predicting no change gives 1.03", "least_change_taken_as_resolved": "0.65 eV"}}, "failed": {"barrier for electrons": "an error in a change of 1.63 eV, against a bar of 0.50 and 1.60 for predicting no change"}}, "known_limit": "Against 12 measured cases on GaN and SiC, ten of this method's conduction edges were within about 0.8 eV, as often high as low. MgO's was about 3 eV too low, and that of an oxide of Al and Ti 1.5 eV too high. So a change in the barrier for electrons between insulators was no better than predicting none.", "caveats": ["By our own rule, a cell is partly crystallised if its cations' strongest Bragg peak is over half a perfect crystal's. Glassy ones have 0.15 to 0.4 of it, and some lie between.", "The hybrid's gaps of these glasses can miss those of real films by about 2 eV either way. Silica's is 9.9 eV against a measured 8.9 (Afanas'ev and Stesmans, 2000), and MgO's barriers on GaN are 2.3 eV for holes and 0.1 for electrons, against a measured 1.2 and 2.8 (Supardan and colleagues, 2019)."], "against_photoemission": "This very pair wasn't compared. In the check's HfO₂ on GaN, the barrier for holes is 0.31 eV above the median of 2 series of measurements (whose values span 1.3 eV). Nitrogen moves the valence edge, and this design may miss by another amount.", "quench_ps": 13.8, "partly_crystallised": false, "strongest_bragg_peak_of_the_cations": 0.234, "barriers_ev": {"electrons": 1.496, "holes": 0.406}, "r2scan_gap_at_one_k_point_ev": 2.046, "largest_force_left_ev_angstrom": 0.063, "structure_from_learned_potential": {"lattice_angstrom": [[9.567, 5.524, 0.0], [-9.567, 5.524, 0.0], [0.0, 0.0, 44.357]], "sites_fractional": [["Ga", 0.9985, 0.5026, 0.631], ["Ga", 0.1648, 0.8346, 0.6344], ["Ga", 0.9962, 0.0002, 0.6341], ["Ga", 0.1588, 0.3289, 0.6325], ["Ga", 0.3269, 0.6669, 0.6313], ["Ga", 0.3276, 0.1616, 0.6326], ["Ga", 0.4947, 0.4958, 0.6329], ["Ga", 0.6629, 0.8348, 0.6322], ["Ga", 0.4938, 0.9977, 0.6316], ["Ga", 0.6635, 0.3298, 0.6326], ["Ga", 0.8308, 0.663, 0.6329], ["Ga", 0.8273, 0.1658, 0.6326], ["N", 0.1643, 0.6697, 0.6176], ["N", 0.3281, 0.9968, 0.6174], ["N", 0.1611, 0.1644, 0.6179], ["N", 0.3287, 0.498, 0.6189], ["N", 0.4952, 0.8309, 0.6174], ["N", 0.497, 0.3326, 0.6186], ["N", 0.6625, 0.6644, 0.6199], ["N", 0.8298, 0.9992, 0.6184], ["N", 0.6614, 0.1638, 0.6175], ["N", 0.8298, 0.4985, 0.6174], ["N", 0.9965, 0.832, 0.6191], ["N", 0.9953, 0.3331, 0.6183], ["Ga", 0.1664, 0.6679, 0.5738], ["Ga", 0.3323, 0.9993, 0.5739], ["Ga", 0.1658, 0.1659, 0.5742], ["Ga", 0.3327, 0.4995, 0.5742], ["Ga", 0.4995, 0.8333, 0.5736], ["Ga", 0.4997, 0.3331, 0.5743], ["Ga", 0.6664, 0.6663, 0.5745], ["Ga", 0.8336, 0.0001, 0.5743], ["Ga", 0.6662, 0.1664, 0.5739], ["Ga", 0.8328, 0.4999, 0.5738], ["Ga", 0.0002, 0.8335, 0.5748], ["Ga", 0.9994, 0.3331, 0.574], ["N", 0.0, 0.5, 0.5596], ["N", 0.1667, 0.8333, 0.5596], ["N", 0.0, 0.0, 0.5596], ["N", 0.1667, 0.3333, 0.5596], ["N", 0.3333, 0.6667, 0.5596], ["N", 0.3333, 0.1667, 0.5596], ["N", 0.5, 0.5, 0.5596], ["N", 0.6667, 0.8333, 0.5596], ["N", 0.5, 0.0, 0.5596], ["N", 0.6667, 0.3333, 0.5596], ["N", 0.8333, 0.6667, 0.5596], ["N", 0.8333, 0.1667, 0.5596], ["Ga", 0.0, 0.5, 0.5154], ["Ga", 0.1667, 0.8333, 0.5154], ["Ga", 0.0, 0.0, 0.5154], ["Ga", 0.1667, 0.3333, 0.5154], ["Ga", 0.3333, 0.6667, 0.5154], ["Ga", 0.3333, 0.1667, 0.5154], ["Ga", 0.5, 0.5, 0.5154], ["Ga", 0.6667, 0.8333, 0.5154], ["Ga", 0.5, 0.0, 0.5154], ["Ga", 0.6667, 0.3333, 0.5154], ["Ga", 0.8333, 0.6667, 0.5154], ["Ga", 0.8333, 0.1667, 0.5154], ["N", 0.1667, 0.6667, 0.501], ["N", 0.3333, 1.0, 0.501], ["N", 0.1667, 0.1667, 0.501], ["N", 0.3333, 0.5, 0.501], ["N", 0.5, 0.8333, 0.501], ["N", 0.5, 0.3333, 0.501], ["N", 0.6667, 0.6667, 0.501], ["N", 0.8333, 1.0, 0.501], ["N", 0.6667, 0.1667, 0.501], ["N", 0.8333, 0.5, 0.501], ["N", 0.0, 0.8333, 0.501], ["N", 1.0, 0.3333, 0.501], ["Ga", 0.1667, 0.6667, 0.4569], ["Ga", 0.3333, 1.0, 0.4569], ["Ga", 0.1667, 0.1667, 0.4569], ["Ga", 0.3333, 0.5, 0.4569], ["Ga", 0.5, 0.8333, 0.4569], ["Ga", 0.5, 0.3333, 0.4569], ["Ga", 0.6667, 0.6667, 0.4569], ["Ga", 0.8333, 1.0, 0.4569], ["Ga", 0.6667, 0.1667, 0.4569], ["Ga", 0.8333, 0.5, 0.4569], ["Ga", 0.0, 0.8333, 0.4569], ["Ga", 1.0, 0.3333, 0.4569], ["N", 0.0, 0.5, 0.4425], ["N", 0.1667, 0.8333, 0.4425], ["N", 0.0, 0.0, 0.4425], ["N", 0.1667, 0.3333, 0.4425], ["N", 0.3333, 0.6667, 0.4425], ["N", 0.3333, 0.1667, 0.4425], ["N", 0.5, 0.5, 0.4425], ["N", 0.6667, 0.8333, 0.4425], ["N", 0.5, 0.0, 0.4425], ["N", 0.6667, 0.3333, 0.4425], ["N", 0.8333, 0.6667, 0.4425], ["N", 0.8333, 0.1667, 0.4425], ["Ga", 0.0, 0.5, 0.3983], ["Ga", 0.1667, 0.8333, 0.3983], ["Ga", 0.0, 0.0, 0.3983], ["Ga", 0.1667, 0.3333, 0.3983], ["Ga", 0.3333, 0.6667, 0.3983], ["Ga", 0.3333, 0.1667, 0.3983], ["Ga", 0.5, 0.5, 0.3983], ["Ga", 0.6667, 0.8333, 0.3983], ["Ga", 0.5, 0.0, 0.3983], ["Ga", 0.6667, 0.3333, 0.3983], ["Ga", 0.8333, 0.6667, 0.3983], ["Ga", 0.8333, 0.1667, 0.3983], ["N", 0.1667, 0.6667, 0.3839], ["N", 0.3333, 1.0, 0.3839], ["N", 0.1667, 0.1667, 0.3839], ["N", 0.3333, 0.5, 0.3839], ["N", 0.5, 0.8333, 0.3839], ["N", 0.5, 0.3333, 0.3839], ["N", 0.6667, 0.6667, 0.3839], ["N", 0.8333, 1.0, 0.3839], ["N", 0.6667, 0.1667, 0.3839], ["N", 0.8333, 0.5, 0.3839], ["N", 0.0, 0.8333, 0.3839], ["N", 1.0, 0.3333, 0.3839], ["H", 0.3333, 1.0, 0.3609], ["H", 0.1667, 0.1667, 0.3609], ["H", 0.3333, 0.5, 0.3609], ["H", 0.5, 0.8333, 0.3609], ["H", 0.6667, 0.6667, 0.3609], ["H", 0.6667, 0.1667, 0.3609], ["H", 0.8333, 0.5, 0.3609], ["H", 0.0, 0.8333, 0.3609], ["H", 1.0, 0.3333, 0.3609], ["Ga", 0.0047, 0.5025, 0.0014], ["Ga", 0.1678, 0.8315, 0.0006], ["Ga", 0.0006, 0.997, 0.0025], ["Ga", 0.1654, 0.3304, 0.0008], ["Ga", 0.3308, 0.6621, 0.0002], ["Ga", 0.335, 0.1637, 0.9984], ["Ga", 0.5002, 0.4964, 0.9991], ["Ga", 0.6691, 0.8285, 0.0008], ["Ga", 0.5038, 0.9979, 0.9992], ["Ga", 0.6675, 0.3291, 0.0004], ["Ga", 0.8338, 0.6637, 0.0005], ["Ga", 0.8327, 0.1662, 0.0032], ["N", 0.1695, 0.6678, 0.0158], ["N", 0.3372, 0.9992, 0.0136], ["N", 0.1695, 0.1652, 0.0145], ["N", 0.3337, 0.4962, 0.0143], ["N", 0.5017, 0.8305, 0.014], ["N", 0.5005, 0.3301, 0.0136], ["N", 0.666, 0.6613, 0.0147], ["N", 0.8329, 0.9969, 0.0151], ["N", 0.6645, 0.1636, 0.0154], ["N", 0.833, 0.4967, 0.0146], ["N", 0.9995, 0.8297, 0.0149], ["N", 0.0018, 0.3343, 0.0153], ["Ga", 0.1675, 0.6672, 0.0591], ["Ga", 0.3343, 0.0003, 0.058], ["Ga", 0.168, 0.1671, 0.0587], ["Ga", 0.3337, 0.4998, 0.0584], ["Ga", 0.5001, 0.8332, 0.0582], ["Ga", 0.4999, 0.3329, 0.058], ["Ga", 0.6664, 0.6656, 0.0586], ["Ga", 0.8328, 0.999, 0.0591], ["Ga", 0.6656, 0.1662, 0.0591], ["Ga", 0.833, 0.4994, 0.0586], ["Ga", 0.9999, 0.8323, 0.0589], ["Ga", 0.0008, 0.3341, 0.0592], ["N", 0.0, 0.5, 0.073], ["N", 0.1667, 0.8333, 0.073], ["N", 0.0, 0.0, 0.073], ["N", 0.1667, 0.3333, 0.073], ["N", 0.3333, 0.6667, 0.073], ["N", 0.3333, 0.1667, 0.073], ["N", 0.5, 0.5, 0.073], ["N", 0.6667, 0.8333, 0.073], ["N", 0.5, 0.0, 0.073], ["N", 0.6667, 0.3333, 0.073], ["N", 0.8333, 0.6667, 0.073], ["N", 0.8333, 0.1667, 0.073], ["Ga", 0.0, 0.5, 0.1171], ["Ga", 0.1667, 0.8333, 0.1171], ["Ga", 0.0, 0.0, 0.1171], ["Ga", 0.1667, 0.3333, 0.1171], ["Ga", 0.3333, 0.6667, 0.1171], ["Ga", 0.3333, 0.1667, 0.1171], ["Ga", 0.5, 0.5, 0.1171], ["Ga", 0.6667, 0.8333, 0.1171], ["Ga", 0.5, 0.0, 0.1171], ["Ga", 0.6667, 0.3333, 0.1171], ["Ga", 0.8333, 0.6667, 0.1171], ["Ga", 0.8333, 0.1667, 0.1171], ["N", 0.1667, 0.6667, 0.1315], ["N", 0.3333, 1.0, 0.1315], ["N", 0.1667, 0.1667, 0.1315], ["N", 0.3333, 0.5, 0.1315], ["N", 0.5, 0.8333, 0.1315], ["N", 0.5, 0.3333, 0.1315], ["N", 0.6667, 0.6667, 0.1315], ["N", 0.8333, 1.0, 0.1315], ["N", 0.6667, 0.1667, 0.1315], ["N", 0.8333, 0.5, 0.1315], ["N", 0.0, 0.8333, 0.1315], ["N", 1.0, 0.3333, 0.1315], ["Ga", 0.1667, 0.6667, 0.1757], ["Ga", 0.3333, 1.0, 0.1757], ["Ga", 0.1667, 0.1667, 0.1757], ["Ga", 0.3333, 0.5, 0.1757], ["Ga", 0.5, 0.8333, 0.1757], ["Ga", 0.5, 0.3333, 0.1757], ["Ga", 0.6667, 0.6667, 0.1757], ["Ga", 0.8333, 1.0, 0.1757], ["Ga", 0.6667, 0.1667, 0.1757], ["Ga", 0.8333, 0.5, 0.1757], ["Ga", 0.0, 0.8333, 0.1757], ["Ga", 1.0, 0.3333, 0.1757], ["N", 0.0, 0.5, 0.1901], ["N", 0.1667, 0.8333, 0.1901], ["N", 0.0, 0.0, 0.1901], ["N", 0.1667, 0.3333, 0.1901], ["N", 0.3333, 0.6667, 0.1901], ["N", 0.3333, 0.1667, 0.1901], ["N", 0.5, 0.5, 0.1901], ["N", 0.6667, 0.8333, 0.1901], ["N", 0.5, 0.0, 0.1901], ["N", 0.6667, 0.3333, 0.1901], ["N", 0.8333, 0.6667, 0.1901], ["N", 0.8333, 0.1667, 0.1901], ["Ga", 0.0, 0.5, 0.2342], ["Ga", 0.1667, 0.8333, 0.2342], ["Ga", 0.0, 0.0, 0.2342], ["Ga", 0.1667, 0.3333, 0.2342], ["Ga", 0.3333, 0.6667, 0.2342], ["Ga", 0.3333, 0.1667, 0.2342], ["Ga", 0.5, 0.5, 0.2342], ["Ga", 0.6667, 0.8333, 0.2342], ["Ga", 0.5, 0.0, 0.2342], ["Ga", 0.6667, 0.3333, 0.2342], ["Ga", 0.8333, 0.6667, 0.2342], ["Ga", 0.8333, 0.1667, 0.2342], ["N", 0.1667, 0.6667, 0.2486], ["N", 0.3333, 1.0, 0.2486], ["N", 0.1667, 0.1667, 0.2486], ["N", 0.3333, 0.5, 0.2486], ["N", 0.5, 0.8333, 0.2486], ["N", 0.5, 0.3333, 0.2486], ["N", 0.6667, 0.6667, 0.2486], ["N", 0.8333, 1.0, 0.2486], ["N", 0.6667, 0.1667, 0.2486], ["N", 0.8333, 0.5, 0.2486], ["N", 0.0, 0.8333, 0.2486], ["N", 1.0, 0.3333, 0.2486], ["H", 0.3333, 1.0, 0.2716], ["H", 0.1667, 0.1667, 0.2716], ["H", 0.3333, 0.5, 0.2716], ["H", 0.5, 0.8333, 0.2716], ["H", 0.6667, 0.6667, 0.2716], ["H", 0.6667, 0.1667, 0.2716], ["H", 0.8333, 0.5, 0.2716], ["H", 0.0, 0.8333, 0.2716], ["H", 1.0, 0.3333, 0.2716], ["O", 0.0126, 0.5284, 0.6725], ["O", 0.9821, 0.0554, 0.7805], ["Hf", 0.4076, 0.7633, 0.7612], ["O", 0.5043, 0.6525, 0.9104], ["Sc", 0.6314, 0.1111, 0.7695], ["O", 0.1582, 0.6118, 0.7731], ["N", 0.0277, 0.5846, 0.8466], ["Hf", 0.973, 0.8889, 0.8098], ["O", 0.3139, 0.6605, 0.6743], ["O", 0.1982, 0.8731, 0.8418], ["Sc", 0.4934, 0.3187, 0.9298], ["O", 0.1521, 0.2639, 0.7314], ["O", 0.1963, 0.5075, 0.8979], ["O", 0.8347, 0.7951, 0.7313], ["Sc", 0.3561, 0.0482, 0.8144], ["O", 0.3521, 0.7536, 0.8464], ["O", 0.7823, 0.0065, 0.8404], ["N", 0.9728, 0.4048, 0.7248], ["O", 0.68, 0.4955, 0.912], ["Hf", 0.1836, 0.1376, 0.7592], ["Hf", 0.1453, 0.8119, 0.759], ["O", 0.8228, 0.2196, 0.7872], ["N", 0.0786, 0.1096, 0.903], ["O", 0.8622, 0.3386, 0.9124], ["Sc", 0.1864, 0.7038, 0.8181], ["O", 0.6222, 0.4453, 0.8394], ["Hf", 0.5774, 0.2476, 0.8586], ["O", 0.6626, 0.8003, 0.9585], ["O", 0.6992, 0.4606, 0.733], ["Sc", 0.6506, 0.0138, 0.6987], ["O", 0.1917, 0.8914, 0.9017], ["Sc", 0.2576, 0.4449, 0.7684], ["O", 0.4049, 0.6184, 0.7891], ["O", 0.8146, 0.4611, 0.7861], ["Hf", 0.8314, 0.5357, 0.8282], ["O", 0.014, 0.5408, 0.9608], ["Hf", 0.4957, 0.8078, 0.9388], ["O", 0.5496, 0.1927, 0.9024], ["O", 0.844, 0.6535, 0.6754], ["Sc", 0.7702, 0.9098, 0.7553], ["N", 0.3248, 0.157, 0.6743], ["O", 0.8345, 0.8159, 0.8999], ["O", 0.5618, 0.7085, 0.8456], ["Hf", 0.9884, 0.4198, 0.875], ["O", 0.0078, 0.008, 0.9606], ["Hf", 0.894, 0.9972, 0.8774], ["O", 0.8836, 0.7371, 0.8445], ["O", 0.7869, 0.7916, 0.7891], ["Sc", 0.9472, 0.1749, 0.815], ["O", 0.3722, 0.2283, 0.732], ["Sc", 0.1765, 0.7019, 0.9323], ["Sc", 0.9728, 0.2307, 0.7051], ["Hf", 0.383, 0.6201, 0.8714], ["O", 0.0174, 0.2724, 0.8569], ["O", 0.6111, 0.5307, 0.7806], ["O", 0.8179, 0.1567, 0.6741], ["Sc", 0.3592, 0.0228, 0.7007], ["O", 0.3383, 0.4483, 0.8483], ["O", 0.1637, 0.8394, 0.6771], ["Hf", 0.9883, 0.8323, 0.6982], ["O", 0.1679, 0.8439, 0.9593], ["O", 0.1489, 0.3208, 0.9583], ["Sc", 0.5814, 0.897, 0.8297], ["O", 0.2909, 0.8046, 0.7283], ["O", 0.836, 0.1723, 0.9622], ["O", 0.7918, 0.3539, 0.8531], ["O", 0.5459, 0.0741, 0.7292], ["N", 0.9975, 0.6673, 0.728], ["Hf", 0.9609, 0.4178, 0.7702], ["Hf", 0.844, 0.4914, 0.9352], ["O", 0.9968, 0.6152, 0.9055], ["Sc", 0.226, 0.2405, 0.8675], ["O", 0.9806, 0.9808, 0.6755], ["O", 0.4915, 0.4827, 0.9569], ["O", 0.3281, 0.8674, 0.7874], ["O", 0.5666, 0.8069, 0.7307], ["O", 0.4856, 0.9921, 0.673], ["Hf", 0.6945, 0.6742, 0.9272], ["O", 0.8183, 0.6477, 0.9586], ["Hf", 0.9834, 0.1493, 0.9381], ["O", 0.4671, 0.4926, 0.6784], ["Hf", 0.831, 0.4801, 0.6991], ["N", 0.5181, 0.0473, 0.8433], ["O", 0.1795, 0.9946, 0.7893], ["Hf", 0.4755, 0.6685, 0.6954], ["N", 0.3248, 0.6587, 0.9578], ["Sc", 0.6966, 0.1599, 0.9303], ["O", 0.336, 0.1582, 0.9561], ["O", 0.6915, 0.3423, 0.6731], ["Hf", 0.1467, 0.612, 0.7077], ["Hf", 0.8089, 0.6389, 0.7612], ["O", 0.0418, 0.0498, 0.842], ["O", 0.6748, 0.3203, 0.9577], ["Sc", 0.5139, 0.5392, 0.8193], ["Sc", 0.3125, 0.4671, 0.9336], ["O", 0.6286, 0.8297, 0.6737], ["O", 0.3644, 0.1797, 0.8505], ["N", 0.9892, 0.7247, 0.7908], ["O", 0.3152, 0.5754, 0.7295], ["Sc", 0.0352, 0.7594, 0.8724], ["O", 0.086, 0.3585, 0.7923], ["O", 0.5159, 0.1887, 0.7875], ["O", 0.8012, 0.0609, 0.9093], ["O", 0.1483, 0.3125, 0.6745], ["Sc", 0.5279, 0.3422, 0.7617], ["Sc", 0.3563, 0.9241, 0.8729], ["O", 0.8108, 0.0759, 0.7305], ["O", 0.5968, 0.9184, 0.7835], ["O", 0.1489, 0.9665, 0.7308], ["O", 0.5385, 0.9947, 0.957], ["Sc", 0.1666, 0.005, 0.934], ["Hf", 0.3087, 0.3009, 0.6954], ["O", 0.3535, 0.3428, 0.9056], ["O", 0.3248, 0.3131, 0.7825], ["O", 0.3794, 0.8045, 0.9042]]}, "structure_after_r2scan": {"lattice_angstrom": [[9.567, 5.524, 0.0], [-9.567, 5.524, 0.0], [0.0, 0.0, 44.357]], "sites_fractional": [["Ga", 0.0, 0.5042, 0.6313], ["Ga", 0.1664, 0.8358, 0.6344], ["Ga", 0.9976, 0.0016, 0.6335], ["Ga", 0.1604, 0.3304, 0.6323], ["Ga", 0.3288, 0.6685, 0.6312], ["Ga", 0.3289, 0.1633, 0.6323], ["Ga", 0.4967, 0.498, 0.6327], ["Ga", 0.6641, 0.8362, 0.6317], ["Ga", 0.4956, 0.9995, 0.6315], ["Ga", 0.6657, 0.3323, 0.6328], ["Ga", 0.8334, 0.6653, 0.633], ["Ga", 0.8295, 0.1673, 0.6328], ["N", 0.1657, 0.6708, 0.6176], ["N", 0.3295, 0.9982, 0.6174], ["N", 0.1626, 0.1661, 0.6175], ["N", 0.3305, 0.4998, 0.6188], ["N", 0.4964, 0.8325, 0.6172], ["N", 0.4991, 0.3346, 0.6185], ["N", 0.6647, 0.6661, 0.6198], ["N", 0.8311, 0.0009, 0.6182], ["N", 0.6637, 0.166, 0.6177], ["N", 0.832, 0.5007, 0.6175], ["N", 0.9986, 0.8336, 0.6189], ["N", 0.9967, 0.3348, 0.6183], ["Ga", 0.1666, 0.6681, 0.5739], ["Ga", 0.3324, 0.9993, 0.574], ["Ga", 0.1659, 0.1661, 0.5741], ["Ga", 0.3328, 0.4997, 0.5743], ["Ga", 0.4995, 0.8336, 0.5737], ["Ga", 0.5001, 0.3334, 0.5744], ["Ga", 0.6667, 0.6665, 0.5746], ["Ga", 0.8337, 0.0004, 0.5743], ["Ga", 0.6664, 0.1667, 0.5741], ["Ga", 0.833, 0.5001, 0.574], ["Ga", 0.0004, 0.8336, 0.5748], ["Ga", 0.9995, 0.3333, 0.5742], ["N", 0.0, 0.5, 0.5596], ["N", 0.1667, 0.8333, 0.5596], ["N", 0.0, 0.0, 0.5596], ["N", 0.1667, 0.3333, 0.5596], ["N", 0.3333, 0.6667, 0.5596], ["N", 0.3333, 0.1667, 0.5596], ["N", 0.5, 0.5, 0.5596], ["N", 0.6667, 0.8333, 0.5596], ["N", 0.5, 0.0, 0.5596], ["N", 0.6667, 0.3333, 0.5596], ["N", 0.8333, 0.6667, 0.5596], ["N", 0.8333, 0.1667, 0.5596], ["Ga", 0.0, 0.5, 0.5154], ["Ga", 0.1667, 0.8333, 0.5154], ["Ga", 0.0, 0.0, 0.5154], ["Ga", 0.1667, 0.3333, 0.5154], ["Ga", 0.3333, 0.6667, 0.5154], ["Ga", 0.3333, 0.1667, 0.5154], ["Ga", 0.5, 0.5, 0.5154], ["Ga", 0.6667, 0.8333, 0.5154], ["Ga", 0.5, 0.0, 0.5154], ["Ga", 0.6667, 0.3333, 0.5154], ["Ga", 0.8333, 0.6667, 0.5154], ["Ga", 0.8333, 0.1667, 0.5154], ["N", 0.1667, 0.6667, 0.501], ["N", 0.3333, 1.0, 0.501], ["N", 0.1667, 0.1667, 0.501], ["N", 0.3333, 0.5, 0.501], ["N", 0.5, 0.8333, 0.501], ["N", 0.5, 0.3333, 0.501], ["N", 0.6667, 0.6667, 0.501], ["N", 0.8333, 1.0, 0.501], ["N", 0.6667, 0.1667, 0.501], ["N", 0.8333, 0.5, 0.501], ["N", 0.0, 0.8333, 0.501], ["N", 1.0, 0.3333, 0.501], ["Ga", 0.1667, 0.6667, 0.4569], ["Ga", 0.3333, 1.0, 0.4569], ["Ga", 0.1667, 0.1667, 0.4569], ["Ga", 0.3333, 0.5, 0.4569], ["Ga", 0.5, 0.8333, 0.4569], ["Ga", 0.5, 0.3333, 0.4569], ["Ga", 0.6667, 0.6667, 0.4569], ["Ga", 0.8333, 1.0, 0.4569], ["Ga", 0.6667, 0.1667, 0.4569], ["Ga", 0.8333, 0.5, 0.4569], ["Ga", 0.0, 0.8333, 0.4569], ["Ga", 1.0, 0.3333, 0.4569], ["N", 0.0, 0.5, 0.4425], ["N", 0.1667, 0.8333, 0.4425], ["N", 0.0, 0.0, 0.4425], ["N", 0.1667, 0.3333, 0.4425], ["N", 0.3333, 0.6667, 0.4425], ["N", 0.3333, 0.1667, 0.4425], ["N", 0.5, 0.5, 0.4425], ["N", 0.6667, 0.8333, 0.4425], ["N", 0.5, 0.0, 0.4425], ["N", 0.6667, 0.3333, 0.4425], ["N", 0.8333, 0.6667, 0.4425], ["N", 0.8333, 0.1667, 0.4425], ["Ga", 0.0, 0.5, 0.3983], ["Ga", 0.1667, 0.8333, 0.3983], ["Ga", 0.0, 0.0, 0.3983], ["Ga", 0.1667, 0.3333, 0.3983], ["Ga", 0.3333, 0.6667, 0.3983], ["Ga", 0.3333, 0.1667, 0.3983], ["Ga", 0.5, 0.5, 0.3983], ["Ga", 0.6667, 0.8333, 0.3983], ["Ga", 0.5, 0.0, 0.3983], ["Ga", 0.6667, 0.3333, 0.3983], ["Ga", 0.8333, 0.6667, 0.3983], ["Ga", 0.8333, 0.1667, 0.3983], ["N", 0.1667, 0.6667, 0.3839], ["N", 0.3333, 1.0, 0.3839], ["N", 0.1667, 0.1667, 0.3839], ["N", 0.3333, 0.5, 0.3839], ["N", 0.5, 0.8333, 0.3839], ["N", 0.5, 0.3333, 0.3839], ["N", 0.6667, 0.6667, 0.3839], ["N", 0.8333, 1.0, 0.3839], ["N", 0.6667, 0.1667, 0.3839], ["N", 0.8333, 0.5, 0.3839], ["N", 0.0, 0.8333, 0.3839], ["N", 1.0, 0.3333, 0.3839], ["H", 0.3333, 1.0, 0.3609], ["H", 0.1667, 0.1667, 0.3609], ["H", 0.3333, 0.5, 0.3609], ["H", 0.5, 0.8333, 0.3609], ["H", 0.6667, 0.6667, 0.3609], ["H", 0.6667, 0.1667, 0.3609], ["H", 0.8333, 0.5, 0.3609], ["H", 0.0, 0.8333, 0.3609], ["H", 1.0, 0.3333, 0.3609], ["Ga", 0.0069, 0.5054, 0.0009], ["Ga", 0.1692, 0.8342, 0.0005], ["Ga", 0.0023, 0.9996, 0.002], ["Ga", 0.1673, 0.3329, 0.0], ["Ga", 0.3328, 0.6653, 0.9997], ["Ga", 0.3366, 0.1661, 0.9983], ["Ga", 0.502, 0.4989, 0.9988], ["Ga", 0.6716, 0.8308, 0.0009], ["Ga", 0.5062, 0.0011, 0.999], ["Ga", 0.67, 0.3316, 0.9999], ["Ga", 0.8355, 0.6657, 0.0005], ["Ga", 0.8349, 0.1687, 0.0025], ["N", 0.1713, 0.6703, 0.0156], ["N", 0.3393, 0.0016, 0.0136], ["N", 0.1713, 0.1679, 0.0143], ["N", 0.3352, 0.4986, 0.0139], ["N", 0.504, 0.8332, 0.0139], ["N", 0.5028, 0.3326, 0.0134], ["N", 0.6678, 0.6633, 0.0147], ["N", 0.8351, 0.9996, 0.015], ["N", 0.6673, 0.1665, 0.0152], ["N", 0.8353, 0.4988, 0.0145], ["N", 0.0009, 0.8324, 0.0148], ["N", 0.004, 0.3368, 0.0149], ["Ga", 0.1675, 0.6674, 0.0589], ["Ga", 0.3346, 0.0006, 0.0579], ["Ga", 0.1681, 0.1675, 0.0584], ["Ga", 0.3337, 0.4999, 0.0581], ["Ga", 0.5002, 0.8334, 0.0581], ["Ga", 0.5002, 0.3332, 0.0578], ["Ga", 0.6664, 0.6657, 0.0585], ["Ga", 0.8332, 0.9995, 0.0589], ["Ga", 0.6659, 0.1665, 0.0588], ["Ga", 0.8334, 0.4996, 0.0584], ["Ga", 1.0, 0.8327, 0.0588], ["Ga", 0.0012, 0.3345, 0.0588], ["N", 0.0, 0.5, 0.073], ["N", 0.1667, 0.8333, 0.073], ["N", 0.0, 0.0, 0.073], ["N", 0.1667, 0.3333, 0.073], ["N", 0.3333, 0.6667, 0.073], ["N", 0.3333, 0.1667, 0.073], ["N", 0.5, 0.5, 0.073], ["N", 0.6667, 0.8333, 0.073], ["N", 0.5, 0.0, 0.073], ["N", 0.6667, 0.3333, 0.073], ["N", 0.8333, 0.6667, 0.073], ["N", 0.8333, 0.1667, 0.073], ["Ga", 0.0, 0.5, 0.1171], ["Ga", 0.1667, 0.8333, 0.1171], ["Ga", 0.0, 0.0, 0.1171], ["Ga", 0.1667, 0.3333, 0.1171], ["Ga", 0.3333, 0.6667, 0.1171], ["Ga", 0.3333, 0.1667, 0.1171], ["Ga", 0.5, 0.5, 0.1171], ["Ga", 0.6667, 0.8333, 0.1171], ["Ga", 0.5, 0.0, 0.1171], ["Ga", 0.6667, 0.3333, 0.1171], ["Ga", 0.8333, 0.6667, 0.1171], ["Ga", 0.8333, 0.1667, 0.1171], ["N", 0.1667, 0.6667, 0.1315], ["N", 0.3333, 1.0, 0.1315], ["N", 0.1667, 0.1667, 0.1315], ["N", 0.3333, 0.5, 0.1315], ["N", 0.5, 0.8333, 0.1315], ["N", 0.5, 0.3333, 0.1315], ["N", 0.6667, 0.6667, 0.1315], ["N", 0.8333, 1.0, 0.1315], ["N", 0.6667, 0.1667, 0.1315], ["N", 0.8333, 0.5, 0.1315], ["N", 0.0, 0.8333, 0.1315], ["N", 1.0, 0.3333, 0.1315], ["Ga", 0.1667, 0.6667, 0.1757], ["Ga", 0.3333, 1.0, 0.1757], ["Ga", 0.1667, 0.1667, 0.1757], ["Ga", 0.3333, 0.5, 0.1757], ["Ga", 0.5, 0.8333, 0.1757], ["Ga", 0.5, 0.3333, 0.1757], ["Ga", 0.6667, 0.6667, 0.1757], ["Ga", 0.8333, 1.0, 0.1757], ["Ga", 0.6667, 0.1667, 0.1757], ["Ga", 0.8333, 0.5, 0.1757], ["Ga", 0.0, 0.8333, 0.1757], ["Ga", 1.0, 0.3333, 0.1757], ["N", 0.0, 0.5, 0.1901], ["N", 0.1667, 0.8333, 0.1901], ["N", 0.0, 0.0, 0.1901], ["N", 0.1667, 0.3333, 0.1901], ["N", 0.3333, 0.6667, 0.1901], ["N", 0.3333, 0.1667, 0.1901], ["N", 0.5, 0.5, 0.1901], ["N", 0.6667, 0.8333, 0.1901], ["N", 0.5, 0.0, 0.1901], ["N", 0.6667, 0.3333, 0.1901], ["N", 0.8333, 0.6667, 0.1901], ["N", 0.8333, 0.1667, 0.1901], ["Ga", 0.0, 0.5, 0.2342], ["Ga", 0.1667, 0.8333, 0.2342], ["Ga", 0.0, 0.0, 0.2342], ["Ga", 0.1667, 0.3333, 0.2342], ["Ga", 0.3333, 0.6667, 0.2342], ["Ga", 0.3333, 0.1667, 0.2342], ["Ga", 0.5, 0.5, 0.2342], ["Ga", 0.6667, 0.8333, 0.2342], ["Ga", 0.5, 0.0, 0.2342], ["Ga", 0.6667, 0.3333, 0.2342], ["Ga", 0.8333, 0.6667, 0.2342], ["Ga", 0.8333, 0.1667, 0.2342], ["N", 0.1667, 0.6667, 0.2486], ["N", 0.3333, 1.0, 0.2486], ["N", 0.1667, 0.1667, 0.2486], ["N", 0.3333, 0.5, 0.2486], ["N", 0.5, 0.8333, 0.2486], ["N", 0.5, 0.3333, 0.2486], ["N", 0.6667, 0.6667, 0.2486], ["N", 0.8333, 1.0, 0.2486], ["N", 0.6667, 0.1667, 0.2486], ["N", 0.8333, 0.5, 0.2486], ["N", 0.0, 0.8333, 0.2486], ["N", 1.0, 0.3333, 0.2486], ["H", 0.3333, 1.0, 0.2716], ["H", 0.1667, 0.1667, 0.2716], ["H", 0.3333, 0.5, 0.2716], ["H", 0.5, 0.8333, 0.2716], ["H", 0.6667, 0.6667, 0.2716], ["H", 0.6667, 0.1667, 0.2716], ["H", 0.8333, 0.5, 0.2716], ["H", 0.0, 0.8333, 0.2716], ["H", 1.0, 0.3333, 0.2716], ["O", 0.0172, 0.5327, 0.6726], ["O", 0.9904, 0.0664, 0.7795], ["Hf", 0.4191, 0.7791, 0.7611], ["O", 0.5118, 0.6594, 0.9106], ["Sc", 0.6511, 0.1276, 0.7673], ["O", 0.1696, 0.6262, 0.7734], ["N", 0.0404, 0.603, 0.8464], ["Hf", 0.9866, 0.9063, 0.8096], ["O", 0.3199, 0.6669, 0.674], ["O", 0.2133, 0.8933, 0.8422], ["Sc", 0.4955, 0.3232, 0.9299], ["O", 0.1559, 0.2697, 0.7306], ["O", 0.2069, 0.5273, 0.8982], ["O", 0.8428, 0.8077, 0.7312], ["Sc", 0.3713, 0.0676, 0.8137], ["O", 0.3679, 0.7751, 0.8455], ["O", 0.7956, 0.0207, 0.8401], ["N", 0.9803, 0.4171, 0.7257], ["O", 0.683, 0.4985, 0.9117], ["Hf", 0.1929, 0.149, 0.7586], ["Hf", 0.1559, 0.8256, 0.759], ["O", 0.8371, 0.2356, 0.788], ["N", 0.0835, 0.1127, 0.9023], ["O", 0.8667, 0.3436, 0.912], ["Sc", 0.2005, 0.7235, 0.8181], ["O", 0.6348, 0.4664, 0.8391], ["Hf", 0.5882, 0.2674, 0.859], ["O", 0.6681, 0.8058, 0.9588], ["O", 0.7068, 0.4716, 0.7332], ["Sc", 0.6539, 0.0163, 0.6987], ["O", 0.2043, 0.8965, 0.9026], ["Sc", 0.2706, 0.46, 0.7684], ["O", 0.4188, 0.6345, 0.7887], ["O", 0.8265, 0.4765, 0.7867], ["Hf", 0.843, 0.5557, 0.8283], ["O", 0.018, 0.545, 0.9603], ["Hf", 0.5039, 0.8157, 0.9391], ["O", 0.5508, 0.1971, 0.902], ["O", 0.8503, 0.6603, 0.6753], ["Sc", 0.7825, 0.924, 0.7562], ["N", 0.3274, 0.1613, 0.6739], ["O", 0.8405, 0.8196, 0.9012], ["O", 0.5761, 0.7294, 0.846], ["Hf", 0.9985, 0.4374, 0.8752], ["O", 0.0115, 0.014, 0.9603], ["Hf", 0.8997, 0.997, 0.877], ["O", 0.9003, 0.7629, 0.8454], ["O", 0.7983, 0.8043, 0.7895], ["Sc", 0.9618, 0.1908, 0.8155], ["O", 0.3804, 0.2367, 0.7312], ["Sc", 0.1801, 0.7076, 0.9323], ["Sc", 0.9776, 0.2415, 0.7059], ["Hf", 0.3975, 0.6422, 0.8714], ["O", 0.0365, 0.2989, 0.8561], ["O", 0.6201, 0.5451, 0.7803], ["O", 0.8233, 0.1595, 0.6742], ["Sc", 0.3684, 0.0314, 0.7011], ["O", 0.3526, 0.4695, 0.8484], ["O", 0.1667, 0.8399, 0.6769], ["Hf", 0.9947, 0.8401, 0.6984], ["O", 0.1683, 0.8475, 0.9595], ["O", 0.1535, 0.3268, 0.9574], ["Sc", 0.5942, 0.9175, 0.8294], ["O", 0.2989, 0.8161, 0.7281], ["O", 0.8401, 0.1757, 0.9616], ["O", 0.8029, 0.3757, 0.8536], ["O", 0.5504, 0.08, 0.7283], ["N", 0.0041, 0.6787, 0.728], ["Hf", 0.9738, 0.433, 0.7713], ["Hf", 0.8479, 0.4957, 0.9347], ["O", 0.0007, 0.6217, 0.9051], ["Sc", 0.2347, 0.2563, 0.8663], ["O", 0.984, 0.9836, 0.6746], ["O", 0.4956, 0.4879, 0.9567], ["O", 0.3395, 0.8832, 0.7871], ["O", 0.5749, 0.8185, 0.7299], ["O", 0.4903, 0.9976, 0.6727], ["Hf", 0.6977, 0.6769, 0.9276], ["O", 0.8207, 0.6491, 0.9588], ["Hf", 0.9881, 0.1542, 0.9372], ["O", 0.4689, 0.4976, 0.6777], ["Hf", 0.836, 0.4875, 0.6995], ["N", 0.5318, 0.0692, 0.843], ["O", 0.192, 0.0096, 0.7889], ["Hf", 0.4792, 0.6733, 0.6956], ["N", 0.3297, 0.6669, 0.9571], ["Sc", 0.702, 0.1649, 0.9296], ["O", 0.3385, 0.1629, 0.9562], ["O", 0.6973, 0.3505, 0.6731], ["Hf", 0.1528, 0.6237, 0.7074], ["Hf", 0.8191, 0.6517, 0.7613], ["O", 0.0553, 0.0718, 0.8413], ["O", 0.6792, 0.3244, 0.9573], ["Sc", 0.5276, 0.5603, 0.8195], ["Sc", 0.3167, 0.4755, 0.9325], ["O", 0.6296, 0.8316, 0.6729], ["O", 0.378, 0.2023, 0.8489], ["N", 0.0004, 0.7396, 0.7913], ["O", 0.3228, 0.5873, 0.7294], ["Sc", 0.0501, 0.7739, 0.8723], ["O", 0.0997, 0.3706, 0.7919], ["O", 0.5291, 0.1997, 0.7854], ["O", 0.8074, 0.065, 0.9081], ["O", 0.1517, 0.3168, 0.6741], ["Sc", 0.5349, 0.3547, 0.7617], ["Sc", 0.3727, 0.9434, 0.8733], ["O", 0.8111, 0.0906, 0.7319], ["O", 0.6086, 0.9347, 0.7828], ["O", 0.1573, 0.9773, 0.7302], ["O", 0.5436, 0.0011, 0.9572], ["Sc", 0.1703, 0.0093, 0.9339], ["Hf", 0.3125, 0.3055, 0.6951], ["O", 0.3571, 0.3489, 0.9055], ["O", 0.3366, 0.3264, 0.7811], ["O", 0.4045, 0.8221, 0.9027]]}, "definitions": "The barrier for holes is the channel's valence edge less the insulator's, and that for electrons is the insulator's conduction edge less the channel's. By our own rule, the glass's valence edge passes over one filled level for every 20 anions, which in oxides usually puts it 0.2 to 0.7 eV under the highest, and with nitrogen can put it further. Its conduction edge passes over up to as many empty levels that are spread over fewer than ten atoms.", "run_times": ["r²SCAN and HSE06 on the channel's crystal (4 atoms): 11 s on 16 vCPUs (Intel Xeon).", "melt, quench and vibrations of the glass with PET-MAD, 6 runs (101 atoms): 1,598 to 2,360 s each on 4 vCPUs (AMD EPYC).", "r²SCAN relaxation of the glass in the DFT code, 6 runs (101 atoms): 128 to 354 s each on 16 vCPUs (AMD EPYC, Intel Xeon).", "levels of the glass in the DFT code, once with HSE06 and twice with dielectric-dependent PBE0, 6 runs (101 atoms): 364 to 923 s each on 16 vCPUs (AMD EPYC, Intel Xeon).", "melt and quench of the insulator on the channel with PET-MAD, 10 runs (283 atoms): 677 to 1,950 s each on 16 vCPUs (AMD EPYC, Intel Xeon).", "r²SCAN relaxation of the stack in the DFT code, 10 runs (373 atoms): 375 to 1,369 s each on 16 vCPUs (AMD EPYC, Intel Xeon)."]}